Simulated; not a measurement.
{"formula": "Sc2CrH6", "space_group": "Fm-3m", "property": "spin–orbit splittings at the band edges", "method": {"name": "r²SCAN with spin–orbit coupling", "program": "dft", "known_error": "In our tests on 11 semiconductors with no atom heavier than tellurium, r²SCAN's split-off energies were typically 5% under the measured ones (in Carrier and Wei, arXiv:cond-mat/0403409), while its gaps are usually too narrow, and its spin splittings have had only one test against measurement (Sakano et al., arXiv:1205.3005)."}, "notes": ["The bands, and so the gap, were made self-consistent with spin–orbit coupling, with no atom moved.", "The crystal has an inversion, which with time reversal keeps every level twofold, so no band's spins are split.", "The remaining notes are on the crystal's structure and ground state.", "r²SCAN puts the magnetic metals Cr, Fe and Co too low in energy beside many of their compounds, so this crystal's energy above the hull may be too high."], "structure": {"cell": {"a": 6.539}, "sites": [["Sc", "8c", 0.25, 0.25, 0.25], ["Cr", "4a", 0, 0, 0], ["H", "24e", 0.2563, 0, 0]], "relaxed_in": "r²SCAN", "starting_structure": "a calculated one from the Alexandria database"}, "values": {"r²SCAN_gap_without_the_coupling_eV": 0.75, "r²SCAN_gap_with_the_coupling_eV": 0.75, "valence_top_at": "W", "conduction_bottom_at": "X", "valence_spin_splitting_meV": 0, "valence_spin_splitting_coefficient_α_eV_Å": 0, "conduction_spin_splitting_meV": 0, "conduction_spin_splitting_coefficient_α_eV_Å": 0}, "ground_state": {"method": "r²SCAN", "program": "dft", "energy_above_hull_meV_per_atom": 13, "magnetic_order": "none"}, "notes_on_the_results": {"notes": ["Without the coupling, neither edge is a threefold level that lies clear of the other bands, so no split-off energy is given.", "The remaining notes are on the crystal's structure and ground state.", "At its size, the gap in r²SCAN is typically 20 to 40% too narrow, by our tests, and can be under half the real one."]}, "run_times": {"this_property": ["r²SCAN+SOC single point with band energies (9 atoms, 6×6×6 k-mesh, with a search for the band edges over many further k-points): 3 s on 16 vCPUs (AMD EPYC)."]}}